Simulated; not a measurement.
{"formula": "Sc5Pt3", "space_group": "P6_3/mcm", "property": "Bader charges", "method": {"name": "r²SCAN, with Bader's analysis of the density", "program": "our DFT code", "known_error": "In our tests on over 100 crystals, our DFT code's and VASP's mean charges of an element differed by 0.01 e in the median, and by about 0.3 e at most, in perchlorates, where our DFT code's match a calculation with all the electrons."}, "notes": ["A Bader charge is not an oxidation state: in a salt it's usually smaller, and in an alloy it also counts how the atoms share the space.", "Our own script averages the atoms' charges, and gives any maximum of the density on a bond between two like atoms of a non-metal or metalloid to those atoms.", "Electrons between the atoms, as in an electride, count as an atom's unless the density has a maximum there.", "The values leave out spin–orbit coupling."], "values": {"mean_charges_e": {"Sc": 1.45, "Pt": -2.37}, "mean_basin_volumes_Å3": {"Sc": 12.2, "Pt": 30.9}, "electrons_outside_the_atoms_per_formula_unit": 0.16}, "structure": {"cell": {"a": 8.009, "c": 5.588}, "sites": [["Sc", "4d", "1/3", "2/3", 0], ["Sc", "6g", 0.2431, 0, 0.25], ["Pt", "6g", 0.6034, 0, 0.25]], "relaxed_in": "r²SCAN", "starting_structure": "a calculated one, made by putting other elements into a structure from the Materials Project or the Crystallography Open Database and relaxing it with the learned potential PET-OMat"}, "ground_state": {"method": "r²SCAN", "program": "our DFT code", "energy_above_hull_meV_per_atom": 29, "magnetic_order": "none"}, "notes_on_the_results": {"notes": ["The density has maxima away from the nuclei, whose 0.16 electrons per formula unit belong to no atom."]}, "run_times": {"this_property": ["Our DFT code, r²SCAN single point with Bader charges (16 atoms, 324 k-points): 83 s on 4 vCPUs (Intel Xeon)."]}}